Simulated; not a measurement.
{"formula": "BiCrSnO6", "space_group": "P4_2nm", "property": "altermagnetism and spin splitting", "method": {"name": "r²SCAN+U (U = 1 eV on Cr)", "program": "dft", "known_error": "Its classing of a given order agreed with a second analysis for all 137 antiferromagnets in our tests, so it is as sure as the calculated order and structure."}, "notes": ["These values belong to the calculated collinear order, which may well not be the real one, and another order would have others.", "The values leave out spin–orbit coupling.", "The remaining notes are on the crystal's structure and ground state.", "In our tests on oxides, the gap in r²SCAN with a U missed measured ones by 0.5 eV on average, and was about as often too wide as too narrow.", "r²SCAN+U can choose the wrong magnetic order, or give one to a crystal that really has none."], "caution": "Some of these results are doubtful; see the notes after them.", "values": {"is_altermagnet": false, "largest_spin_moment_within_a_sphere_μB": 2.42, "best_other_order_less_best_altermagnet_meV_per_magnetic_atom": -0.6}, "structure": {"cell": {"a": 4.735, "c": 9.557}, "sites": [["Bi", "2a", 0, 0, 0], ["Cr", "2a", 0, 0, 0.3334], ["Sn", "2a", 0, 0, 0.6674], ["O", "4c", 0.1861, 0.1861, 0.4964], ["O", "4c", 0.1921, 0.1921, 0.1744], ["O", "4c", 0.2016, 0.2016, 0.8306]], "relaxed_in": "r²SCAN+U (U = 1 eV on Cr)", "starting_structure": "a calculated one from the Alexandria database"}, "ground_state": {"method": "r²SCAN+U", "program": "dft", "energy_above_hull_meV_per_atom": 82, "magnetic_order": "antiferromagnetic"}, "notes_on_the_results": {"notes": ["In the calculated order, spins are opposed in all of the Cr–Cr pairs at 4.74 Å and in half at 5.83 Å. The real crystal's pattern can be another.", "It isn't an altermagnet, since a translation takes one spin's atoms to the other's, which makes the two spins' bands the same at every k-point. Of the orders that were searched, the best altermagnet lies within 1 meV per Cr of it, which is too close to rank.", "The remaining notes are on the crystal's structure and ground state.", "The ground state's band edges weren't searched for again with spin–orbit coupling, so its gap with that may be too wide."]}}